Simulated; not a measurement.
{"formula": "FeGe", "space_group": "P6/mmm", "property": "relaxed structure and ground state", "method": {"name": "PBEsol", "program": "dft", "in_general": "The crystal is relaxed with density functional theory in a plane-wave PAW code, using PBEsol, a GGA functional, with spin. DFT starts from a learned potential's guess (PET-MAD or PET-OMat) where that lies near the starting structure, and from the starting structure too where the guess goes far. A few collinear magnetic orders are tried wherever a moment survives, and the relaxation keeps the starting symmetry unless such an order lowers it. All this is at 0 K, for perfectly ordered crystals, without zero-point energy, spin–orbit coupling, a Hubbard U or long-range dispersion forces."}, "structure": {"cell": {"a": 4.9, "c": 3.98}, "sites": [["Fe", "3f", 0.5, 0, 0], ["Ge", "1a", 0, 0, 0], ["Ge", "2d", "1/3", "2/3", 0.5]], "relaxed_in": "PBEsol", "starting_structure": "a calculated one from the Materials Project", "before_relaxation": {"space_group": "P6/mmm", "cell": {"a": 4.998, "c": 4.116}, "sites": [["Fe", "3f", 0.5, 0, 0], ["Ge", "1a", 0, 0, 0], ["Ge", "2d", "1/3", "2/3", 0.5]]}}, "values": {"volume_Å3_per_atom": 13.79, "density_g_per_cm3": 7.73, "formation_energy_eV_per_atom": -0.183, "band_gap_eV": 0.0, "magnetic_order": "antiferromagnetic", "net_spin_moment_μB_per_formula_unit": 0.0, "largest_atomic_spin_moment_μB": 1.39}, "notes_on_the_results": {"notes": ["Relaxed FeGe: space group P6/mmm, 6 atoms in the primitive cell, 13.79 Å³ per atom, 7.73 g/cm³", "Neighbours: Fe has 6 Ge (4 at 2.44 and 2 at 2.45 Å) and 4 Fe at 2.45 Å. Ge1 has 6 Fe at 2.45 Å. Ge2 has 6 Fe at 2.44 Å and 3 Ge at 2.83 Å.", "Formation energy: −0.183 eV per atom, from hcp Fe (space group P6_3/mmc, antiferromagnetic in PBEsol, unlike the real metal; PBEsol puts this form 37 meV per atom lower than bcc Fe) and Ge (space group Fd-3m).", "Magnetism: antiferromagnetic, with no net moment. Spins are parallel out to 2.45 Å, and opposed in all of the Fe–Fe pairs at 3.98 Å and in none at 4.24 Å. The spins form alternating (001) layers, 4.0 Å apart. The moments within atomic spheres, whose radii are about 0.4 of each atom's shortest bond and so grow with it, are Fe ±1.39, Ge1 ±0.07 μB.", "This is the lowest state found from 14 collinear starts. On the structure relaxed from parallel spins, rougher runs with fewer k-points give the states these energies in meV per Fe, by the share of Fe–Fe pairs that are opposed: this order (none at 2.45 Å and all at 3.97 Å), −9.3; parallel, 0; 1/3 at 2.45 Å and all at 3.97 Å, +78; 1/3 at 2.45 Å and none at 3.97 Å, +82. With each relaxed and with the full k-points, this state lies 10.1 meV per Fe below parallel spins. The list leaves out further states, from +138 up.", "Band gap (PBEsol): none, so it is a metal. The density of states at the Fermi level, averaged over about 0.1 eV, is 0.74 per eV per atom."]}, "run_times": {"this_calculation": ["PBEsol single point, 21 runs: from 5 s (6 atoms, 150 k-points, spin-polarised) to 45 s (12 atoms, 384 k-points, spin-polarised, light settings) on 4 vCPUs (AMD EPYC), summing to 5.4 min.", "PBEsol single point (12 atoms, 600 k-points, spin-polarised): 15 s on 16 vCPUs (AMD EPYC).", "PBEsol relaxation (6 atoms, 576 k-points, spin-polarised, 6 steps): 18 s on 4 vCPUs (AMD EPYC).", "PBEsol relaxation, 4 runs (spin-polarised): from 11 s (6 atoms, 1,300 k-points, 4 steps) to 38 s (12 atoms, 252 k-points, 6 steps) on 16 vCPUs, summing to 99 s.", "PBEsol single point, 2 runs (spin-polarised, light settings): 10 s (6 atoms, 441 k-points) and 2.5 min (12 atoms, 245 k-points) on 4 vCPUs (AMD EPYC).", "PBEsol single point with band energies (12 atoms, 700 k-points, bands at 138 k-points, spin-polarised): 23 s on 16 vCPUs (Intel Xeon).", "Together these used 70 vCPU-minutes."]}}